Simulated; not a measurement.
{"material": "amorphous Al₂SiO₅", "defect": "Hf in place of Al", "method": "These results are calculated by density functional theory, in the hybrid HSE06 unless a key names another functional. The film is modelled by 6 periodic cells, with no surface, which were chosen from 8 for a low energy, a wide gap and few dangling bonds. First the learned potential PET-MAD-S 1.6 quenched them from the melt at about 70 K/ps, with springs to keep hot anions from pairing. r²SCAN then aged each by keeping whichever of over 100 local disturbances lowered it, and r²SCAN+rVV10 relaxed it to zero stress. Plain r²SCAN then relaxed its atoms once more. Each site is a random Al atom of a cell. The film only relaxes about the defect, and isn't melted or annealed with it, so an impurity that was there during growth may be bonded otherwise. Our plane-wave PAW DFT code relaxed each charge at fixed volume and spin, first in r²SCAN (500 eV) from distorted starts and from the neighbouring charges' structures, and then in HSE06 (450 eV) from the best of those, at the k-point (¼, ¼, ¼), with Γ too for the band edges. Spin–orbit coupling and zero-point motion are left out. Charged cells have Kumagai and Oba's correction, and vertical levels that of Gake et al., both in our own code, with the film's dielectric constants from perturbation theory in r²SCAN, at Γ in one to three of its cells.", "known_error": "In our tests, mostly on vacancies, H and main-group guests in oxides and nitrides, a site's thermodynamic level in HSE06 moved by 0.05 eV in VASP at the same structures (root mean square), by 0.2 in a cell four times as large, and by 0.2 with 60% more starts, which moved a mean of six sites by 0.1. Most hardly moved, and a few by 1 eV or more. Those starts moved HSE06's vertical levels by 0.4 eV, and formation energies in both HSE06 and r²SCAN by 0.2, apart from two sites in Si₃N₄. Where we compared them, HSE06's gaps of such cells lay from about 1.5 eV under measured ones (SiO₂ and AlN) to about 1 over (Nb₂O₅), so whether a level near an edge is in a real film's gap isn't settled.", "check_against_measurements": "In HSE06, eleven vertical levels in amorphous oxides were 0.9 eV from measured absorption, photoemission and detrapping energies (root mean square), which misses our bar of 0.6, though an absorption also has the attraction that these leave out. The error in a change was 1.2 eV, against 2.1 for predicting none. HSE06's thermodynamic levels in two silicate glasses failed against redox potentials in melts: under 80% of pairs were in order, and changes were worse than predicting none. A melt compensates each charge and these cells don't, and the errors follow the defect's charge, by about 1 eV for each unit.", "warnings": ["Some of these results are doubtful; see the notes after them."], "definitions": "A level is the Fermi level at which two relaxed charges are equal in energy, whatever barrier lies between them. A vertical level keeps the atoms of its first charge, and has no attraction between electron and hole. Each method's edges are its own highest filled and lowest empty levels of the same cell with nothing added. They can be tail states, and they and the film's own traps can lie on the miscoordinated atoms that a fast quench leaves. U is the level at which a charge gains an electron less that at which it loses one. It is given only at sites where every carrier is on or beside the defect, and the spin on the Hf changes in both steps with no bond between anions made or broken, so its mean needn't be the difference of the mean levels. A carrier counts as spread if under about half of it lies in a sphere of 15 atoms' volume. So small a cell can't hold a shallow, hydrogen-like state. A state with no unpaired electron is spin-restricted. Each method has its own state of each charge, which is the lowest that it found, except that one with a spread carrier has to be 0.7 eV lower to count, and one with a carrier trapped elsewhere 0.5 eV. Charges that weren't tried can be lower, as the film itself can trap further carriers. A bond is any contact within 0.45 Å of the covalent radii's sum that no third atom bridges at over 80°. Formation energies have the Fermi level at the method's own valence edge, and exchange atoms with hcp Hf and fcc Al. They leave out what the glass itself gained, where undoing the defect shows a gain. If the Hf held all the change, its formal valence would be the charge plus 3.", "charges_tried": ["+1", "0", "−1"], "sites": 6, "levels": [{"charges": "+1/0", "above_valence_edge_in_hse06_ev": {"mean": 4.72, "standard_deviation": 0.47, "sites": 6}, "below_conduction_edge_in_hse06_ev": {"mean": 1.01, "standard_deviation": 0.38, "sites": 6}, "above_valence_edge_by_site_in_hse06_ev": [4.52, 5.02, 5.3, 4.82, 4.77, 3.92], "above_valence_edge_in_r2scan_ev": {"mean": 3.82, "standard_deviation": 0.46, "sites": 6}}, {"charges": "0/−1", "above_valence_edge_in_hse06_ev": {"mean": 4.53, "standard_deviation": 0.8, "sites": 6}, "below_conduction_edge_in_hse06_ev": {"mean": 1.21, "standard_deviation": 0.85, "sites": 6}, "above_valence_edge_by_site_in_hse06_ev": [4.23, 3.93, 4.87, 3.42, 5.37, 5.36], "above_valence_edge_where_all_carriers_are_on_or_beside_the_defect_in_hse06_ev": {"mean": 4.65, "standard_deviation": 0.83, "sites": 5}, "above_valence_edge_in_r2scan_ev": {"mean": 3.67, "standard_deviation": 0.82, "sites": 6}, "notes_on_hse06": ["At 1 of the 6 sites a carrier lies mainly on the film's atoms beyond the defect's first neighbours at charge −1, in a trap that the film has anyway or that the defect made."]}, {"charges": "+1/−1", "above_valence_edge_in_hse06_ev": {"mean": 4.63, "standard_deviation": 0.39, "sites": 6}, "below_conduction_edge_in_hse06_ev": {"mean": 1.11, "standard_deviation": 0.39, "sites": 6}, "above_valence_edge_by_site_in_hse06_ev": [4.38, 4.47, 5.09, 4.12, 5.07, 4.64], "above_valence_edge_where_all_carriers_are_on_or_beside_the_defect_in_hse06_ev": {"mean": 4.66, "standard_deviation": 0.42, "sites": 5}, "above_valence_edge_in_r2scan_ev": {"mean": 3.75, "standard_deviation": 0.41, "sites": 6}, "notes_on_hse06": ["At 1 of the 6 sites a carrier lies mainly on the film's atoms beyond the defect's first neighbours at charge −1, in a trap that the film has anyway or that the defect made."]}], "vertical_levels": [{"from_charge": "+1", "to_charge": "0", "above_valence_edge_in_hse06_ev": {"mean": 5.39, "standard_deviation": 0.35, "sites": 2}, "below_conduction_edge_in_hse06_ev": {"mean": 0.28, "standard_deviation": 0.21, "sites": 2}, "above_valence_edge_by_site_in_hse06_ev": [5.64, null, null, null, null, 5.14], "notes_on_hse06": ["At 4 of the 6 sites there is no value, as a carrier lay away from the defect, the orbital nearest the gap wasn't the defect's, the changed state wasn't found on it, or a calculation failed. The mean leaves such sites out."]}, {"from_charge": "0", "to_charge": "+1", "above_valence_edge_in_hse06_ev": {"mean": 3.23, "standard_deviation": 0.4, "sites": 6}, "below_conduction_edge_in_hse06_ev": {"mean": 2.51, "standard_deviation": 0.3, "sites": 6}, "above_valence_edge_by_site_in_hse06_ev": [3.29, 3.3, 3.85, 3.34, 2.9, 2.68]}, {"from_charge": "−1", "to_charge": "0", "above_valence_edge_in_hse06_ev": {"mean": 2.29, "standard_deviation": 1.24, "sites": 5}, "below_conduction_edge_in_hse06_ev": {"mean": 3.45, "standard_deviation": 1.31, "sites": 5}, "above_valence_edge_by_site_in_hse06_ev": [0.86, null, 2.5, 1.14, 3.54, 3.39], "notes_on_hse06": ["At 1 of the 6 sites there is no value, as a carrier lay away from the defect, the orbital nearest the gap wasn't the defect's, the changed state wasn't found on it, or a calculation failed. The mean leaves such sites out."]}], "u_by_charge_in_hse06_ev": {"0": {"mean": -0.01, "standard_deviation": 1.08, "sites": 5}}, "states_in_hse06": [{"charge": "+1", "sites_where_it_is_the_lowest_of_the_charges_tried_somewhere_in_the_gap": 6, "sites_by_unpaired_electrons": {"0": 6}, "bonds_of_the_added_Hf": {"O": {"mean_number": 5.7, "mean_length_angstrom": 2.11}}, "formation_energy_in_r2scan_ev": {"mean": -2.38, "standard_deviation": 0.64, "sites": 6}}, {"charge": "0", "sites_by_where_its_carriers_lie": {"on or beside the defect": 6}, "sites_where_it_is_the_lowest_of_the_charges_tried_somewhere_in_the_gap": 2, "sites_by_unpaired_electrons": {"1": 6}, "sites_by_element_with_most_spin": {"Hf": 6}, "spin_on_the_added_Hf_where_the_state_has_unpaired_electrons": {"mean": 0.57, "standard_deviation": 0.06, "sites": 6}, "bonds_of_the_added_Hf": {"O": {"mean_number": 5.5, "mean_length_angstrom": 2.19}}, "formation_energy_in_r2scan_ev": {"mean": 1.44, "standard_deviation": 0.62, "sites": 6}}, {"charge": "−1", "sites_by_where_its_carriers_lie": {"on or beside the defect": 5, "some trapped elsewhere in the film": 1}, "sites_where_it_is_the_lowest_of_the_charges_tried_somewhere_in_the_gap": 6, "sites_by_unpaired_electrons": {"0": 6}, "the_guests_spin_and_bonds_are_of": "the 5 of these sites with no carrier elsewhere", "bonds_of_the_added_Hf": {"O": {"mean_number": 5.4, "mean_length_angstrom": 2.18}, "Si": {"mean_number": 0.4, "mean_length_angstrom": 2.69}}, "formation_energy_in_r2scan_ev": {"mean": 5.11, "standard_deviation": 0.69, "sites": 6}}], "film": {"cells": 6, "atoms_in_a_cell": {"Al": 28, "O": 70, "Si": 14}, "atoms_of_all_its_cells_by_number_of_bonds_in_r2scan": {"Al": {"4": 94, "5": 68, "6": 6}, "O": {"2": 172, "3": 244, "4": 4}, "Si": {"4": 80, "5": 4}}, "density_in_r2scan_rvv10_g_per_cm3": 2.79, "static_dielectric_constant_in_r2scan": 6.5, "electronic_dielectric_constant_in_r2scan": 2.54, "gap_in_hse06_ev": 5.74, "gap_in_r2scan_ev": 4.6, "cells_found_to_trap_one_hole_stably_with_nothing_added_in_hse06": "6 of 6", "level_of_that_hole_above_valence_edge_in_hse06_ev": {"mean": 0.53, "standard_deviation": 0.25, "sites": 6}, "cells_found_to_trap_one_electron_stably_with_nothing_added_in_hse06": "3 of 6"}, "notes_on_the_results": {"warnings": ["HSE06 often shares a hole between two O in silica, as at five of our six sites of Al there, where spin resonance finds it on one."]}, "run_times": ["a batch of r²SCAN relaxations in our DFT code, 88 runs (112 atoms): 14 to 445 s each on 16 vCPUs (AMD EPYC, Intel Xeon).", "a batch of r²SCAN single points in our DFT code, 6 runs (112 atoms): 9 to 12 s each on 16 vCPUs (AMD EPYC).", "a batch of HSE06 relaxations in our DFT code, 30 runs (112 atoms): 59 to 581 s each on 16 vCPUs (AMD EPYC).", "a batch of HSE06 single points in our DFT code, 12 runs (112 atoms): 20 to 399 s each on 16 vCPUs (AMD EPYC)."]}